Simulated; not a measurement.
{"material": "amorphous SiO₂/largely crystalline HfO₂ with an oxide layer of 75% Al and 25% Sn", "family": "dipole layers between amorphous silica and largely crystalline hafnia", "design": {"dopant": "Sn", "codopant": "Al", "share": 75}, "added_cations_1e14_per_cm2": {"Al": 5.44, "Sn": 1.81}, "method": "Learned potentials made this structure. NEP89 quenched the two films, and PET-MAD relaxed them, and then, with every mass set to 25 u, melted the middle of the stack at 5000 K, held it at 3200 K for 4.5 ps, cooled it to 1400 K in 9 ps and then to 100 K, and relaxed it. r²SCAN at 500 eV (PAW, Γ point, dipole correction) then relaxed it for up to 12 steps, towards 0.12 eV/Å. Atoms tagged 0 stayed where the potentials put them, and those tagged 2 moved as one body. The undoped stacks' and crystalline oxides' values were calculated beforehand in the DFT code, with the same PAW files. A threshold shift is the vacuum step of a blank, which is the same stack with a layer of HfO₂, less this stack's.", "check_against_measurements": "This method missed its check: for six elements, differences between mean shifts were 0.32 V off, where 0.25 was allowed and predicting no change gives 0.44. That supports a large change's direction, and not its size. The other quantities are unchecked. Measured with Al alone, in other stacks: +40 mV for each 10¹⁴/cm² (Suarez-Segovia et al., IEEE Electron Device Letters), and +0.12 V for 0.56 nm of its oxide (Zheng et al., IEEE Transactions on Electron Devices, 2022). No measured shift was compared for Sn.", "limits": "There is no silicon channel, gate metal or fixed charge, and the layer was put at the interface by hand. The potentials have no explicit long-range electrostatics. PET-MAD's energies favour large dipoles more than r²SCAN's do, so it probably exaggerates differences between layers. The slab's free faces can set its gap. The melt's height is fixed by an assumed volume for each oxide, which the added thickness mostly repeats.", "note": "This is one small glass. Its step scatters from glass to glass by 0.6 to 1.2 V, depending on the layer, so only the mean of many is a prediction. A state's shares are as the DFT code divides it among the atoms, and another division would give other shares.", "zero_of_the_shifts": "The blank only adds HfO₂ to HfO₂, which should shift nothing, yet its vacuum step lies 0.26 ± 0.05 V from that of the stack with no layer, for an unknown cause. So the zero of these shifts is unsure by about that much, and those from the blank were mostly more negative than the measured ones. This layer's mean shift is negative from the blank and positive from the stack with no layer, so the calculation doesn't show which way it moves a threshold.", "threshold_shift_of_all_cells_V": {"mean": -0.05, "standard_error": 0.076, "cells": 117, "mean_from_the_stack_with_no_layer": 0.253}, "r2SCAN": {"vacuum_step_hafnia_less_silica_eV": -2.502, "slab_gap_eV": 3.178, "highest_filled_state_shares": {"Si": 0.03, "O": 0.95, "Hf": 0.0, "Al": 0.01, "Sn": 0.0}, "lowest_empty_state_shares": {"Si": 0.02, "O": 0.53, "Hf": 0.14, "Al": 0.01, "Sn": 0.29}, "threshold_shift_V": 0.42, "largest_force_left_eV_per_angstrom": 3.18, "dopants": {"Al": {"effective_coordination_number": 4.22, "oxygen_bond_angstrom": 1.807, "share_of_its_oxygens_on_Si": 0.57, "share_of_its_oxygens_on_Hf": 0.43}, "Sn": {"effective_coordination_number": 5.66, "oxygen_bond_angstrom": 2.098, "share_of_its_oxygens_on_Si": 0.18, "share_of_its_oxygens_on_Hf": 0.82}}, "Si_O_Si_bridges": 40, "oxygens_on_one_Si": 16, "O_O_bonds": 0}, "structure_from_the_learned_potentials": {"cell_angstrom": [10.5, 10.5, 28.0], "elements": "Si Si Si O O Si O Si O O O O O Si O Si O Si O O O Si O O Si O O O O O Si Si Si O Si Si O Si O O O O Si O Si O O O O O Si Si O O O Si Si O O O Si O O Si O O O O O O O O Hf O O O Hf O O O O O O O O O O O Hf Hf O O O O Hf O Hf Hf Hf Hf Hf O O O O Hf O Hf O Hf Hf O O O O Hf O O Hf O Hf Hf Hf O O Hf Hf O Hf Hf O O O O Hf O O O O O O O O O O Al O O Al O O Al O O O O Sn Al O Al Sn Al O O O", "tags": "100000100111101010100010000011111100110000011010001111111110111101101000122212212212222111111221112121211212122211211122211221112212212111221221111111111111111111111", "positions_angstrom": [[3.711, 4.525, 13.653], [4.351, 6.326, 8.605], [2.448, 8.462, 7.756], [2.838, 4.144, 5.916], [7.627, 9.33, 5.058], [5.653, 1.527, 7.505], [5.069, 0.832, 8.821], [7.677, 0.293, 5.752], [6.146, 0.677, 6.186], [8.457, 5.214, 11.823], [9.814, 1.618, 15.606], [4.594, 9.699, 10.73], [0.187, 9.444, 14.512], [7.079, 5.138, 5.858], [8.083, 9.764, 11.313], [1.261, 4.443, 6.166], [10.38, 3.917, 13.026], [0.442, 7.311, 6.106], [2.652, 0.747, 10.096], [1.574, 8.473, 6.372], [0.241, 3.421, 5.364], [9.214, 2.897, 5.681], [0.204, 2.734, 17.58], [8.537, 1.519, 5.022], [8.112, 7.9, 5.688], [5.745, 7.101, 8.446], [7.882, 7.853, 7.309], [10.353, 6.924, 7.557], [9.433, 4.33, 9.49], [0.182, 0.187, 10.992], [10.495, 7.699, 9.041], [9.275, 10.211, 10.299], [9.048, 5.618, 10.422], [10.304, 6.68, 10.284], [7.291, 6.694, 8.298], [4.309, 4.074, 6.594], [6.431, 7.56, 11.76], [7.258, 8.789, 12.314], [3.362, 9.729, 8.104], [4.557, 2.524, 6.906], [8.149, 4.062, 5.296], [8.451, 0.153, 7.17], [8.473, 1.536, 8.039], [9.526, 8.98, 9.281], [3.898, 10.46, 9.474], [7.405, 5.312, 7.45], [1.477, 8.331, 9.047], [3.285, 7.091, 7.67], [7.002, 2.208, 8.108], [9.685, 7.836, 5.254], [4.428, 9.486, 12.355], [8.235, 2.078, 15.316], [7.915, 6.519, 9.715], [4.137, 6.312, 10.205], [8.024, 2.987, 14.06], [9.713, 8.202, 14.358], [1.267, 1.352, 10.62], [8.807, 1.05, 9.526], [1.58, 2.287, 11.924], [4.376, 4.826, 8.029], [1.184, 3.881, 12.112], [3.897, 2.961, 13.9], [1.222, 4.453, 10.578], [0.474, 3.871, 9.237], [0.984, 4.418, 7.785], [0.708, 2.269, 9.384], [1.867, 1.135, 15.187], [9.368, 2.627, 7.279], [3.514, 0.11, 13.013], [7.318, 6.586, 5.124], [1.026, 5.926, 5.528], [5.529, 4.662, 5.668], [1.593, 9.907, 18.886], [3.942, 6.372, 21.156], [6.429, 1.125, 22.915], [3.942, 9.871, 21.158], [6.698, 2.927, 18.802], [6.471, 6.372, 20.958], [1.224, 6.368, 20.979], [3.076, 6.371, 17.346], [6.428, 4.623, 22.912], [3.629, 1.118, 22.976], [7.848, 1.25, 19.003], [8.869, 8.119, 22.978], [1.183, 4.618, 22.935], [6.429, 8.128, 22.908], [9.198, 2.865, 21.164], [2.714, 4.608, 19.008], [6.747, 9.848, 18.874], [7.102, 6.824, 15.58], [2.705, 8.207, 18.932], [0.177, 8.143, 19.327], [5.39, 4.663, 19.288], [6.471, 9.878, 20.954], [2.48, 6.369, 22.559], [8.158, 2.87, 16.894], [1.666, 6.432, 18.91], [9.574, 4.618, 17.527], [10.316, 1.116, 21.458], [9.388, 1.034, 17.687], [7.722, 9.87, 22.543], [4.572, 0.771, 15.416], [1.225, 9.87, 20.978], [7.976, 4.498, 18.938], [2.35, 8.145, 15.73], [2.48, 2.867, 22.558], [7.922, 5.534, 14.512], [10.313, 4.616, 21.461], [7.874, 7.999, 19.144], [7.721, 6.369, 22.545], [2.48, 9.869, 22.559], [9.198, 9.867, 21.162], [0.335, 6.48, 17.297], [2.9, 10.014, 17.141], [6.473, 2.868, 20.956], [1.664, 2.913, 18.948], [5.333, 1.166, 19.258], [0.09, 0.957, 19.341], [7.721, 2.866, 22.545], [3.629, 8.119, 22.975], [5.06, 4.621, 21.439], [4.056, 8.264, 17.169], [6.701, 6.266, 18.845], [1.226, 2.863, 20.976], [3.944, 2.87, 21.16], [9.352, 8.094, 17.754], [4.172, 1.191, 17.462], [7.337, 0.743, 15.412], [5.059, 8.123, 21.437], [5.061, 1.121, 21.438], [5.481, 10.029, 17.337], [1.185, 8.12, 22.936], [8.867, 4.616, 22.976], [5.69, 6.036, 16.989], [10.314, 8.119, 21.461], [8.227, 6.291, 17.307], [3.362, 5.165, 15.203], [2.688, 1.17, 19.019], [1.185, 1.12, 22.936], [8.871, 1.115, 22.977], [0.149, 4.699, 19.243], [9.199, 6.368, 21.166], [3.628, 4.62, 22.974], [5.353, 8.023, 19.025], [2.274, 4.77, 12.93], [1.456, 9.823, 15.672], [8.406, 8.289, 13.373], [0.082, 6.825, 14.227], [4.844, 6.715, 11.767], [0.345, 9.865, 17.227], [0.579, 4.391, 15.83], [3.407, 1.34, 14.204], [2.743, 2.892, 17.03], [8.317, 9.822, 17.576], [8.789, 8.055, 15.743], [4.857, 5.365, 12.94], [4.066, 4.6, 17.252], [5.951, 10.165, 15.187], [5.663, 8.37, 15.552], [0.942, 2.582, 15.846], [1.552, 6.232, 15.426], [8.732, 4.442, 13.338], [3.946, 7.996, 12.604], [5.311, 2.976, 17.288], [6.029, 9.712, 13.138]]}, "structure_after_r2SCAN": {"cell_angstrom": [10.5, 10.5, 28.0], "elements": "Si Si Si O O Si O Si O O O O O Si O Si O Si O O O Si O O Si O O O O O Si Si Si O Si Si O Si O O O O Si O Si O O O O O Si Si O O O Si Si O O O Si O O Si O O O O O O O O Hf O O O Hf O O O O O O O O O O O Hf Hf O O O O Hf O Hf Hf Hf Hf Hf O O O O Hf O Hf O Hf Hf O O O O Hf O O Hf O Hf Hf Hf O O Hf Hf O Hf Hf O O O O Hf O O O O O O O O O O Al O O Al O O Al O O O O Sn Al O Al Sn Al O O O", "tags": "100000100111101010100010000011111100110000011010001111111110111101101000122212212212222111111221112121211212122211211122211221112212212111221221111111111111111111111", "positions_angstrom": [[3.824, 4.554, 13.49], [4.351, 6.326, 8.605], [2.448, 8.462, 7.756], [2.838, 4.144, 5.916], [7.627, 9.33, 5.058], [5.653, 1.527, 7.505], [5.095, 0.833, 8.829], [7.677, 0.293, 5.752], [6.146, 0.677, 6.186], [8.893, 5.088, 11.815], [9.728, 1.565, 15.083], [4.639, 9.6, 10.645], [0.398, 9.514, 14.105], [7.079, 5.138, 5.858], [8.099, 9.821, 11.28], [1.261, 4.443, 6.166], [10.616, 3.442, 13.38], [0.442, 7.311, 6.106], [2.712, 0.689, 10.088], [1.574, 8.473, 6.372], [0.241, 3.421, 5.364], [9.214, 2.897, 5.681], [0.44, 2.742, 16.936], [8.537, 1.519, 5.022], [8.112, 7.9, 5.688], [5.745, 7.101, 8.446], [7.882, 7.853, 7.309], [10.353, 6.924, 7.557], [9.386, 4.292, 9.332], [0.21, 0.184, 10.974], [10.508, 7.725, 9.001], [9.302, 10.231, 10.266], [9.14, 5.578, 10.319], [10.352, 6.662, 10.194], [7.291, 6.694, 8.298], [4.309, 4.074, 6.594], [6.461, 7.55, 11.674], [7.262, 8.803, 12.208], [3.362, 9.729, 8.104], [4.557, 2.524, 6.906], [8.149, 4.062, 5.296], [8.451, 0.153, 7.17], [8.473, 1.536, 8.039], [9.516, 8.98, 9.272], [3.944, 10.422, 9.44], [7.405, 5.312, 7.45], [1.476, 8.37, 9.043], [3.285, 7.091, 7.67], [7.002, 2.208, 8.108], [9.685, 7.836, 5.254], [4.423, 9.443, 12.263], [8.149, 2.044, 14.99], [7.896, 6.432, 9.736], [4.089, 6.314, 10.185], [7.879, 2.943, 13.734], [9.935, 8.255, 14.005], [1.332, 1.294, 10.57], [8.85, 1.087, 9.524], [1.742, 2.211, 11.866], [4.376, 4.826, 8.029], [1.255, 3.743, 12.143], [4.047, 2.994, 13.606], [0.994, 4.377, 10.672], [0.429, 3.807, 9.185], [0.984, 4.418, 7.785], [0.78, 2.23, 9.348], [1.871, 1.371, 14.807], [9.368, 2.627, 7.279], [3.481, 0.072, 12.86], [7.318, 6.586, 5.124], [1.026, 5.926, 5.528], [5.529, 4.662, 5.668], [1.806, 10.036, 18.493], [4.199, 6.455, 20.758], [6.686, 1.208, 22.517], [4.199, 9.954, 20.759], [6.984, 2.969, 18.402], [6.728, 6.455, 20.56], [1.481, 6.451, 20.581], [3.522, 6.486, 17.146], [6.685, 4.706, 22.514], [3.886, 1.201, 22.578], [8.117, 1.304, 18.652], [9.126, 8.202, 22.58], [1.44, 4.701, 22.537], [6.686, 8.211, 22.51], [9.455, 2.948, 20.766], [2.877, 4.72, 18.75], [6.959, 9.92, 18.477], [7.42, 6.863, 15.247], [2.954, 8.371, 18.574], [0.445, 8.243, 18.965], [5.601, 4.748, 18.884], [6.728, 9.962, 20.556], [2.737, 6.452, 22.16], [8.305, 2.859, 16.531], [1.973, 6.539, 18.545], [9.807, 4.746, 17.087], [10.573, 1.2, 21.06], [9.605, 1.127, 17.286], [7.978, 9.953, 22.145], [4.625, 0.824, 15.099], [1.482, 9.953, 20.58], [8.19, 4.573, 18.534], [2.525, 8.2, 15.434], [2.737, 2.95, 22.16], [8.408, 5.386, 14.571], [10.57, 4.699, 21.063], [8.127, 8.123, 18.828], [7.978, 6.452, 22.147], [2.737, 9.952, 22.161], [9.455, 9.95, 20.764], [0.655, 6.598, 16.926], [3.032, 10.155, 16.726], [6.73, 2.951, 20.558], [1.828, 3.007, 18.45], [5.587, 1.226, 18.882], [0.332, 1.119, 18.928], [7.978, 2.949, 22.146], [3.886, 8.202, 22.577], [5.317, 4.704, 21.041], [4.23, 8.392, 16.831], [7.003, 6.37, 18.48], [1.483, 2.946, 20.578], [4.201, 2.953, 20.762], [9.613, 8.232, 17.435], [4.37, 1.334, 17.137], [7.329, 0.701, 15.125], [5.316, 8.206, 21.039], [5.318, 1.204, 21.04], [5.644, 10.099, 16.952], [1.442, 8.203, 22.538], [9.124, 4.699, 22.578], [6.101, 5.97, 16.611], [10.571, 8.202, 21.062], [8.536, 6.454, 17.035], [3.505, 5.239, 14.991], [2.901, 1.256, 18.666], [1.442, 1.204, 22.537], [9.128, 1.198, 22.579], [0.351, 4.722, 18.792], [9.456, 6.452, 20.768], [3.884, 4.704, 22.575], [5.617, 8.099, 18.646], [2.32, 4.761, 12.845], [1.631, 9.94, 15.316], [8.44, 8.229, 13.224], [0.323, 6.904, 13.758], [4.866, 6.744, 11.676], [0.519, 9.958, 16.843], [0.697, 4.563, 15.498], [3.45, 1.426, 13.925], [3.204, 3.066, 16.906], [8.508, 9.898, 17.175], [9.14, 8.081, 15.436], [4.97, 5.373, 12.766], [4.437, 4.695, 17.055], [5.966, 10.15, 14.955], [5.858, 8.336, 15.288], [0.608, 2.736, 14.906], [1.725, 6.335, 15.058], [8.93, 4.28, 13.31], [3.949, 7.964, 12.557], [5.661, 3.018, 16.887], [6.022, 9.713, 12.999]]}, "run_times": ["melt and quench of 2 cells with the learned potential PET-MAD, 64 runs (165 atoms): 2,051 to 6,573 s each on 4 vCPUs (AMD EPYC, Intel Xeon).", "r²SCAN relaxation, 127 runs (165 atoms): 98 to 1,062 s each on 16 vCPUs (AMD EPYC, Intel Xeon).", "HSE06 single point, 3 runs (165 atoms): 389 to 684 s each on 16 vCPUs (AMD EPYC)."]}